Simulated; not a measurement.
{"formula": "Y3Fe5O12", "space_group": "Ia-3d", "property": "the gap in a hybrid made for molecules, with unscreened exchange at long range", "method": {"name": "a long-range corrected hybrid, starting from the crystal as relaxed in r²SCAN+U (U = 2.5 eV on Fe)", "program": "dft", "settings": {"hybrid": "CAM-B3LYP"}, "run_in": "CAM-B3LYP", "as_run": ["The DFT code calculated the crystal as relaxed in r²SCAN+U, with no atom moved and in its magnetic order, in CAM-B3LYP, which has 19% exact exchange at short range and 65% at long range, with parameters fitted to molecules."], "in_general": "CAM-B3LYP (Yanai et al., 2004) and LC-ωPBE (Vydrov and Scuseria, 2006) lack a crystal's screening. Spin–orbit coupling and zero-point motion are left out. Allowing for those, in our tests CAM-B3LYP's gaps were 1 to 3 eV too wide in semiconductors and main-group oxides, and LC-ωPBE's 4 to 5, reaching 5 and 7 with partly filled d shells. CAM-B3LYP was within about 1 eV in alkali halides and alkaline-earth fluorides. The DFT code gives the levels and the moments. Our own scripts find the band edges, taking levels between the k-mesh's points from a like hybrid of shorter range."}, "notes": ["The DFT code calculated the crystal as relaxed in r²SCAN+U, with no atom moved and in its magnetic order, in CAM-B3LYP, which has 19% exact exchange at short range and 65% at long range, with parameters fitted to molecules."], "structure": {"cell": {"a": 12.394}, "sites": [["Y", "24c", 0.125, 0, 0.25], ["Fe", "16a", 0, 0, 0], ["Fe", "24d", 0.375, 0, 0.25], ["O", "96h", 0.0268, 0.0568, 0.6507]], "relaxed_in": "r²SCAN+U (U = 2.5 eV on Fe)", "starting_structure": "a measured one from the Crystallography Open Database"}, "values": {"band_gap_by_CAM-B3LYP_in_eV": 6.32}, "notes_on_the_results": {"notes": ["Band gap (CAM-B3LYP): 6.32 eV, from the top of the valence bands at Γ in the majority spin to the bottom of the conduction bands at Γ in the other. The least direct gap within one spin is 6.45 eV, at Γ. r²SCAN+U's own gap is 2.24 eV, and its least direct gap within one spin is 2.35 eV.", "Moments in CAM-B3LYP: Fe1 4.04 (3.98 before), Fe2 3.76 (3.71 before) μB, with a net moment of 5.00 μB per formula unit."]}, "run_times": {"this_calculation": ["CAM-B3LYP single point (80 atoms, 2×2×2 k-mesh, spin-polarised): 7.0 min on 32 vCPUs (AMD EPYC)."]}}